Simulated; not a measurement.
{"series": "Al adatoms on metals' hcp (10-10) faces", "what_changes": "the substrate's metal", "about": "These values are gathered from the members' own records, and the series may have further members that aren't given here. A pair of members is compared in the methods that have both. The methods disagree on it if two put it in opposite orders, each by more than any stated margin, and it's otherwise too close to tell if one is within that margin. Signs are counted likewise. A percentage is null where the mean size is within the margin. Agreement between methods doesn't show that they're right.", "quantities": [{"quantity": "barrier for hopping, in the easiest direction, in eV", "methods_and_checks": ["Plane-wave PAW in the DFT code. Sites and paths were searched on a learned potential that was corrected to each member's first method, and were converged in every semilocal one, while any hybrid's values are single points. A barrier for hopping is the highest saddle on the lowest route that was found from the adatom's lowest site to a copy of it, less that site's energy. On flat faces, mostly of metals, r²SCAN+rVV10's barriers have a median error of 26% against 87 measurements, which misses our mark of 20%."], "members": [{"member": "Co(10-10)", "RPBE": 0.183, "r²SCAN+rVV10": 0.147}, {"member": "Ru(10-10)", "note": "Its own record lists a doubt.", "r²SCAN+rVV10": 0.38}]}, {"quantity": "barrier for hopping, in any other direction, in eV", "methods_and_checks": ["Plane-wave PAW in the DFT code. Sites and paths were searched on a learned potential that was corrected to each member's first method, and were converged in every semilocal one, while any hybrid's values are single points. A barrier for hopping is the highest saddle on the lowest route that was found from the adatom's lowest site to a copy of it, less that site's energy. On flat faces, mostly of metals, r²SCAN+rVV10's barriers have a median error of 26% against 87 measurements, which misses our mark of 20%."], "members": [{"member": "Co(10-10)", "RPBE": 0.873, "r²SCAN+rVV10": 1.002}, {"member": "Ru(10-10)", "note": "Its own record lists a doubt.", "PBEsol": 1.091, "r²SCAN+rVV10": 1.139, "RPBE": 0.973}], "agreement": {"margin": 0.02, "r²SCAN+rVV10 against RPBE": {"on_each_member's_sign": {"agree": 2, "disagree": 0}, "on_each_pair's_order": {"agree": 1, "disagree": 0}, "mean_difference": 0.148, "mean_absolute_difference_as_percent_of_the_mean_size": 16.0, "mean_absolute_difference_in_changes_between_members_as_percent_of_their_mean_size": 37.0}}}, {"quantity": "adsorption energy, in eV", "methods_and_checks": ["Plane-wave PAW in the DFT code. Sites and paths were searched on a learned potential that was corrected to each member's first method, and were converged in every semilocal one, while any hybrid's values are single points. An adsorption energy is from the clean slab and the free atom, and is negative where the atom binds. Against 26 measured adsorption energies of metal atoms, nearly all on metals, r²SCAN+rVV10's median error is 26% (0.53 eV; always guessing the measured median gives 15%), and it binds too strongly in 21. That misses our mark of 10%."], "members": [{"member": "Co(10-10)", "RPBE": -3.675, "r²SCAN+rVV10": -4.314}, {"member": "Ru(10-10)", "note": "Its own record lists a doubt.", "PBEsol": -5.044, "r²SCAN+rVV10": -5.032, "RPBE": -4.216}], "agreement": {"margin": 0.02, "all methods": {"on_each_member's_sign": {"agree": 2, "disagree": 0}, "on_each_pair's_order": {"agree": 1, "disagree": 0}}, "r²SCAN+rVV10 against RPBE": {"on_each_member's_sign": {"agree": 2, "disagree": 0}, "on_each_pair's_order": {"agree": 1, "disagree": 0}, "mean_difference": -0.728, "mean_absolute_difference_as_percent_of_the_mean_size": 18.4, "mean_absolute_difference_in_changes_between_members_as_percent_of_their_mean_size": 32.7}}}]}